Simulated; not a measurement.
{"formula": "MgNiF6", "space_group": "R-3", "property": "refractive index and optical absorption", "method": {"name": "r²SCAN+U by independent particles, moved to HSE06's gap, without excitons, local fields, phonons or spin–orbit coupling", "program": "dft"}, "notes": ["The onsets share the error of HSE06's gap. In our tests on eight compounds of Cr, Fe, Co or Ni without moments, HSE06's gap was always wider than the measured one, by 0.5 to 2.3 eV, about as much as it lay above plain r²SCAN's.", "Coordinates of k are in the reciprocal axes of the conventional cell.", "The remaining notes are on the crystal's structure and ground state.", "In a compound of low-spin Fe, Co or Ni without moments, the gap in r²SCAN+U can be too wide as well as too narrow."], "caution": "Some of these results are doubtful; see the notes after them.", "structure": {"cell": {"a": 4.831, "c": 13.021}, "sites": [["Mg", "3a", 0, 0, 0], ["Ni", "3b", 0, 0, 0.5], ["F", "18f", 0.0193, 0.3086, 0.5789]], "relaxed_in": "r²SCAN+U (U = 2.4 eV on Ni)", "starting_structure": "a calculated one from the Materials Project"}, "values": {"refractive_index_at_long_wavelengths": 1.74, "electronic_permittivity": 3.03, "refractive_index_at_589_nm": 1.8, "refractive_index_at_589_nm_by_polarisation": {"across c": 1.79, "along c": 1.81}, "birefringence_at_long_wavelengths": 0.017, "birefringence_at_589_nm": 0.022, "abbe_number": 17, "onset_of_direct_absorption_at_1_per_μm_eV": 4.23, "onset_above_band_gap_eV": 0.06, "onset_of_direct_absorption_at_10_per_μm_eV": 4.37, "direct_absorption_at_589_nm_per_μm": 0, "efficiency_of_an_ideal_solar_cell_0.5_μm_thick_by_direct_absorption_percent": 0.0}, "ground_state": {"method": "r²SCAN+U", "program": "dft", "energy_above_hull_meV_per_atom": 0, "magnetic_order": "none"}, "notes_on_the_results": {"notes": ["The shift to HSE06's gap, of 1.69 eV, is probably set by d or f levels. It would then be false for the other transitions, and this spectrum far from the real one.", "Every transition is moved up by 1.69 eV, which makes the least direct gap 4.17 eV, as in HSE06. That is also its band gap.", "The transition across r²SCAN+U's least direct gap, at the zone-boundary point k = (0, 0.5, 1), is forbidden or nearly so: its Kane energy 2|p|²/m is under 0.01 eV. The first transition at that point whose mean Kane energy is 1 eV or more lies 2.71 eV higher.", "The polarisations' onsets lie close together: their spread, from where one reaches 1 per μm to where all do, is 0.01 eV.", "Up to 11 eV, the mean ε₂, smoothed, has peaks of 5.8 at 5.0 eV and 9.7 at 7.3 eV.", "If this gap lies between the filled and the empty d levels of Ni, HSE06 may overstate it, since in pyrite it sets such levels over 1 eV farther apart than GW does (Zhang and Jiang, 2021, Front. Chem. 9, 747972). The onsets would then be too high, and the index too low."], "on_the_method": {"known_error": "In our test on pyrite, in which so large a shift was set by d levels, this method put the edge of absorption over 1 eV too high."}}, "run_times": {"this_property": ["HSE06 single point with band energies (8 atoms, 100 k-points, bands at 2 k-points): 11 s on 16 vCPUs (AMD EPYC).", "r²SCAN+U single point with independent-particle optics, 2 runs (8 atoms, 448 k-points): 17 s (1 k-point for the optics, 17 empty bands) and 2.1 min (27 empty bands) on 4 vCPUs (AMD EPYC).", "Together these used 13 vCPU-minutes."]}}